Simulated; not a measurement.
{"formula": "Ag3TeBr2Cl6", "space_group": "C2/m", "property": "band gap", "method": {"name": "HSE06, without phonons or spin–orbit coupling", "program": "dft", "known_error": "In our tests HSE06 left no gap in two magnets that are measured to have one of about 1 eV or more."}, "notes": ["The calculation keeps the crystal's symmetry, so it could miss a gap that needs orbitals or charges to order, or atoms to pair.", "The remaining notes are on the crystal's structure and ground state.", "Without a U, r²SCAN+rVV10 can turn an insulating oxide or halide with moments into a metal.", "r²SCAN+rVV10 can give a metal moments that are too large, or that the real one lacks, and can choose the wrong order."], "caution": "Some of these results are doubtful; see the notes after them.", "values": {"band_gap_eV": 0.0, "sizes_of_the_largest_moments_within_atomic_spheres_μB": {"Br": 0.15, "Ag": 0.14}}, "structure": {"cell": {"a": 13.548, "b": 7.618, "c": 5.933, "beta": 93.17}, "sites": [["Ag", "2a", 0, 0, 0], ["Ag", "4f", 0.25, 0.25, 0.5], ["Te", "2d", 0, 0.5, 0.5], ["Br", "4i", 0.1727, 0, 0.2263], ["Cl", "4i", 0.3547, 0, 0.7559], ["Cl", "8j", 0.0833, 0.2563, 0.7429]], "relaxed_in": "r²SCAN+rVV10", "starting_structure": "a calculated one from the Alexandria database"}, "ground_state": {"method": "r²SCAN+rVV10", "program": "dft", "energy_above_hull_meV_per_atom": 42, "band_gap_eV": 0.0, "band_gap_with_spin_orbit_eV": 0.0, "magnetic_order": "ferromagnetic", "kind_of_order_is_decided_in_this_method": false}, "notes_on_the_results": {"notes": ["It isn't counted as a half-metal in HSE06: the majority spin has a gap of 2.41 eV, but the Fermi level lies at or beyond its lower edge.", "HSE06's run for the gap ends with other moments than the ground state's: the net moment per formula unit goes from 0.44 to 0.96 μB.", "The remaining notes are on the crystal's structure and ground state.", "The magnetic order is undecided, since the lowest states are too close to rank with confidence.", "The ground state's Fermi level lies about 0.5 eV below a gap of about 1.5 eV, with 1 hole between them for every 12 atoms."]}, "run_times": {"this_property": ["HSE06 single point with band energies (12 atoms, 48 k-points, bands at 11 k-points, spin-polarised): 2.2 min on 16 vCPUs (Intel Xeon).", "PBEsol+U single point (12 atoms, 9 k-points, spin-polarised): 8 s on 4 vCPUs (Intel Xeon).", "HSE06 single point (12 atoms, 48 k-points, spin-polarised): 1.9 min on 16 vCPUs (Intel Xeon).", "Together these used 66 vCPU-minutes."]}}